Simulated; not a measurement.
{"formula": "FeGa5", "space_group": "I4/mcm", "property": "surface energy and work function", "of": {"face": "(1 0 1)", "termination": "half a plane of Ga, with Ga at 1.07 Å beneath it as cut"}, "method": {"name": "r²SCAN on a slab", "program": "dft", "known_error": "In our r²SCAN tests on four faces of Fe and Ni, work functions were 0.25 to 1.0 eV too low, and Fe's mean surface energy matched measurement; other magnets' are untested."}, "notes": ["The slab was started in the crystal's magnetic order, and no other was tried at the face.", "The surface stress is rough: in our test on one face of a metal, it went from 0.8 to 1.9 N/m with the mesh and the thickness.", "The moments are sizes, for each element's outermost atoms, however deep those lie. Each is within a sphere whose radius is about 0.4 of its atom's shortest bond, so a change in that bond at the face changes the value by that alone.", "The cut leaves half of one plane on each side, and a face that ends in a whole plane can have very different values.", "The cut breaks 27.5 Ga–Ga (2.65 to 2.78 Å) and 13.8 Fe–Ga (2.39 to 2.60 Å) bonds per nm², for the two new faces together.", "The slab is bare and stoichiometric. A learned potential (PET-OMat) chose its cut and starting positions, from which r²SCAN relaxed it. A reconstruction may have been missed, and no other thickness was tried.", "The remaining notes are on the crystal's structure and ground state.", "r²SCAN puts the magnetic metals Cr, Fe and Co too low in energy beside many of their compounds, so one that has been made can seem unstable, most of all where that element is among its competing phases.", "r²SCAN can give a metal moments that are too large, or that the real one lacks, and can choose the wrong order."], "caution": "Some of these results are doubtful; see the notes after them.", "structure": {"cell": {"a": 6.342, "c": 9.541}, "sites": [["Fe", "4a", 0, 0, 0.25], ["Ga", "4c", 0, 0, 0], ["Ga", "16l", 0.1523, 0.6523, 0.1458]], "relaxed_in": "r²SCAN", "starting_structure": "a guess, made by putting other elements into another crystal's structure, and relaxing or resizing it with learned potentials", "slab": {"atoms": 48, "thickness_A": 10.6, "surface_cell": {"a": 6.55, "b": 11.1, "gamma": 92.1}}}, "values": {"surface_energy_J_per_m2": 0.99, "work_function_eV": 4.43, "tensile_surface_stress_averaged_over_directions_N_per_m": 0.7, "outer_atoms_move_out_from_slab_middle_A": {"Ga": {"least": -0.37, "greatest": -0.04}}, "moment_within_spheres_of_topmost_atoms_μB": {"Fe": 2.41}, "their_moment_within_spheres_in_the_crystal_μB": {"Fe": 1.78}}, "ground_state": {"method": "r²SCAN", "program": "dft", "energy_above_hull_meV_per_atom": 57, "magnetic_order": "ferromagnetic"}, "notes_on_the_results": {"notes": ["Relaxing forms new Ga–Ga bonds of 2.84 Å in place of severed ones.", "It moves Ga atoms by up to 1.9 Å, so the values are of a face that has rearranged, and may no longer end as it was cut.", "Another cut of this face gives 1.02 J/m², as the mean of its two sides."]}, "run_times": {"this_property": ["The learned potential PET-OMat, first guess at the structure, which DFT may not use (12 atoms): 6 s on 4 vCPUs (AMD EPYC).", "The learned potential PET-OMat, screening and relaxations of candidate slabs, 3 runs (at most 96 atoms): from 85 s (1 face) to 6.4 min (12 faces) on 16 vCPUs, summing to 9.5 min.", "r²SCAN relaxation in a fixed cell, 6 runs (spin-polarised, cell with vacuum): from 80 s (24 atoms, 36 k-points, 6 steps) to 18 min (72 atoms, 18 k-points, 15 steps) on 16 vCPUs, summing to 40 min.", "r²SCAN single point, 11 runs (spin-polarised): from 64 s (36 atoms, 81 k-points, cell with vacuum) to 9.2 min (72 atoms, 45 k-points, cell with vacuum) on 16 vCPUs, summing to 42 min.", "Together these used 24 vCPU-hours.", "These runs were for 6 cuts of its faces together."]}}